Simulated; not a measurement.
{"material": "amorphous Sn₇₁Ga₂₉ oxide", "family": "amorphous oxide semiconductors", "design": {"base": "Sn", "second": "Ga", "second_percent": 29, "third": null, "third_percent": 0, "fourth": null, "fourth_percent": 0}, "nominal_atomic_percent": {"Ga": 10.16, "O": 64.97, "Sn": 24.87}, "method": "One cell of this glass, which learned potentials quenched from the melt and DFT then relaxed. One cell's values scatter about the glass's. Springs kept the hot anions from pairing. So fast a quench leaves more disorder than a real glass has, and the composition may really crystallise or unmix. VASP then calculated the cells in r²SCAN+rVV10 at one k-point, without spin. A cell counts as relaxed if no force is over 0.15 eV/Å. A learned potential proposes how the ions follow a strain or a field, and directions in which it slides are pinned. That can leave one cell's modulus a fifth too high. The moduli are Voigt's averages, an upper bound. Neighbours are counted within 1.32 times the cation's usual distance to its three nearest anions, and their means are over the cations. The mean bond length averages each kind of bond's median. The formation energy is from the elements' crystals and molecules, whose runs had their own cutoff and k-meshes, with no correction. The electrons' responses are plain r²SCAN's. The spectrum is of independent electrons on a finer mesh, with the empty bands raised by HSE06's shift. Tauc's line is fitted where α is 30,000 to 200,000 per cm, and no gap is given where it ends well below the cells' lowest transitions. The index is at 633 nm, from ε∞ in a finite field, with that spectrum's dispersion.", "check_against_measurements": {"summary": "Against measurements on dense films and bulk glasses of oxides and oxynitrides, this method's mean error, and its root-mean-square error in a change, were: density 1% low and 5% (45 cases); Young's modulus 18% low and 21% (29 cases); index 1% high and 3% (34 cases); dielectric constant κ 3% low and 37% (76 cases); Tauc gap 13% low and 23% (31 cases, and 1 with no value). Over amorphous materials of all sorts, they were 1% high and 2% for 50 bond lengths, and 1% high and 13% for 53 coordination numbers. No formation energy or thermal conductivity was compared.", "properties": {"density": {"bar": "met", "least_change_taken_as_resolved": "12%"}, "Young's modulus": {"bar": "missed, with an error in a change of 21% (23% among films), against a bar of 11% and 64% for predicting no change", "least_change_taken_as_resolved": "26%"}, "refractive index": {"bar": "missed, with an error in a change of 4.1% among films, against a bar of 3.5% and 19% for predicting no change", "least_change_taken_as_resolved": "7%"}, "dielectric constant κ": {"bar": "missed, with an error in a change of 37% (45% among films), against a bar of 15% and 90% for predicting no change", "least_change_taken_as_resolved": "57%"}, "mean bond length": {"bar": "missed, with an error in a change of 2.7% among films, against a bar of 2% and 22% for predicting no change", "least_change_taken_as_resolved": "4%"}, "mean coordination number": {"bar": "missed, with an error in a change of 13% (15% among films), against a bar of 10% and 69% for predicting no change", "least_change_taken_as_resolved": "17%"}}}, "atoms_in_the_cell": {"Ga": 10, "O": 63, "Sn": 24}, "density_g_per_cm3": 6.37, "youngs_modulus_gpa": 147.496, "mean_coordination": 5.647, "mean_bond_length_angstrom": 2.033, "formation_energy_ev_per_atom": -1.825, "bulk_modulus_gpa": 145.385, "shear_modulus_gpa": 55.411, "failures": [], "structure_from_the_learned_potential": {"cubic_cell_side_angstrom": 10.606, "positions_angstrom": {"Ga": [[9.81, 7.638, 4.434], [7.085, 4.549, 9.28], [3.762, 0.513, 6.827], [1.396, 4.302, 9.015], [7.84, 5.995, 1.715], [5.525, 3.765, 1.906], [4.315, 5.534, 8.572], [4.804, 0.307, 0.92], [10.555, 9.47, 1.673], [9.398, 2.337, 8.326]], "O": [[0.796, 10.164, 10.292], [8.226, 6.31, 6.234], [8.607, 9.145, 4.353], [4.153, 0.554, 2.645], [3.814, 7.171, 9.331], [0.934, 5.212, 7.46], [2.309, 1.923, 3.899], [4.174, 9.311, 0.238], [1.24, 0.158, 2.019], [8.454, 4.12, 5.023], [0.134, 6.101, 5.169], [0.397, 5.141, 10.364], [8.75, 7.506, 8.58], [6.698, 4.944, 2.694], [9.968, 8.144, 0.436], [8.115, 4.981, 0.145], [4.687, 1.586, 5.352], [7.666, 1.094, 4.575], [6.09, 1.153, 10.271], [3.07, 8.728, 3.559], [5.831, 9.314, 3.947], [3.758, 3.915, 2.116], [0.693, 2.55, 9.24], [10.416, 8.77, 5.797], [9.632, 5.36, 2.065], [8.898, 2.277, 10.195], [8.116, 1.315, 7.446], [1.72, 5.67, 2.494], [0.265, 3.417, 4.075], [0.166, 7.998, 2.852], [5.447, 3.819, 7.997], [8.845, 2.491, 2.069], [3.205, 4.186, 9.386], [2.59, 7.832, 6.241], [2.11, 0.078, 5.616], [5.911, 7.031, 5.891], [8.039, 6.922, 3.508], [2.827, 2.302, 6.982], [10.244, 1.039, 4.928], [0.937, 2.944, 1.326], [3.742, 6.444, 4.3], [6.163, 6.182, 8.927], [3.426, 1.445, 0.025], [4.739, 9.662, 6.365], [3.716, 5.352, 6.863], [2.498, 4.105, 5.024], [5.041, 1.13, 8.066], [2.68, 10.114, 8.205], [10.29, 10.401, 7.691], [0.954, 8.089, 8.638], [5.76, 3.828, 10.582], [5.683, 4.089, 4.891], [10.359, 2.945, 6.767], [6.096, 8.803, 8.865], [7.243, 7.672, 1.074], [2.054, 7.725, 0.881], [8.584, 4.124, 8.191], [8.272, 10.313, 9.834], [8.933, 10.27, 1.975], [7.48, 9.504, 6.896], [6.245, 2.081, 2.27], [4.859, 6.674, 1.403], [6.456, 10.252, 1.634]], "Sn": [[5.522, 7.73, 10.457], [7.135, 7.579, 7.472], [9.698, 3.803, 0.708], [2.013, 3.7, 2.961], [9.768, 9.049, 9.227], [9.655, 4.909, 6.562], [2.469, 0.001, 3.553], [4.627, 2.603, 9.441], [1.249, 2.255, 5.603], [1.318, 9.259, 6.946], [0.379, 6.601, 1.245], [6.777, 0.108, 8.441], [7.449, 8.88, 2.761], [2.087, 5.947, 5.808], [2.537, 8.733, 9.737], [5.789, 0.848, 3.865], [1.422, 1.386, 0.164], [6.967, 5.549, 4.705], [8.984, 10.408, 5.937], [4.422, 8.213, 5.153], [7.823, 1.023, 0.893], [9.06, 2.49, 4.043], [3.247, 6.99, 2.418], [4.33, 3.505, 6.122]]}}, "structure_relaxed_by_dft": {"cubic_cell_side_angstrom": 10.589, "positions_angstrom": {"Ga": [[9.785, 7.617, 4.431], [7.08, 4.537, 9.249], [3.747, 0.509, 6.824], [1.399, 4.287, 8.992], [7.84, 5.988, 1.713], [5.517, 3.765, 1.902], [4.317, 5.526, 8.564], [4.794, 0.309, 0.922], [10.538, 9.453, 1.663], [9.396, 2.309, 8.303]], "O": [[0.777, 10.143, 10.283], [8.215, 6.3, 6.228], [8.6, 9.153, 4.339], [4.143, 0.548, 2.651], [3.804, 7.164, 9.311], [0.937, 5.216, 7.448], [2.306, 1.92, 3.891], [4.161, 9.295, 0.24], [1.246, 0.159, 2.011], [8.437, 4.111, 5.019], [0.137, 6.082, 5.151], [0.408, 5.131, 10.349], [8.737, 7.492, 8.554], [6.685, 4.947, 2.696], [9.932, 8.114, 0.437], [8.104, 4.973, 0.138], [4.677, 1.584, 5.348], [7.652, 1.101, 4.576], [6.079, 1.163, 10.254], [3.068, 8.712, 3.545], [5.822, 9.292, 3.94], [3.743, 3.894, 2.107], [0.695, 2.53, 9.216], [10.379, 8.737, 5.814], [9.626, 5.344, 2.073], [8.882, 2.272, 10.173], [8.086, 1.318, 7.419], [1.72, 5.663, 2.495], [0.261, 3.422, 4.065], [0.17, 7.986, 2.853], [5.457, 3.813, 7.985], [8.826, 2.496, 2.06], [3.207, 4.171, 9.38], [2.578, 7.825, 6.219], [2.1, 0.071, 5.611], [5.893, 7.009, 5.884], [8.039, 6.915, 3.513], [2.817, 2.301, 6.979], [10.235, 1.036, 4.912], [0.926, 2.932, 1.327], [3.756, 6.424, 4.285], [6.158, 6.183, 8.914], [3.414, 1.444, 0.027], [4.739, 9.64, 6.366], [3.71, 5.344, 6.856], [2.498, 4.098, 5.014], [5.028, 1.135, 8.055], [2.671, 10.104, 8.203], [10.269, 10.408, 7.682], [0.949, 8.069, 8.625], [5.754, 3.828, 10.569], [5.673, 4.081, 4.883], [10.355, 2.944, 6.753], [6.084, 8.798, 8.858], [7.223, 7.664, 1.079], [2.048, 7.722, 0.88], [8.586, 4.115, 8.172], [8.251, 10.306, 9.812], [8.92, 10.268, 1.963], [7.471, 9.482, 6.882], [6.237, 2.071, 2.272], [4.845, 6.641, 1.385], [6.447, 10.226, 1.617]], "Sn": [[5.514, 7.722, 10.444], [7.112, 7.566, 7.46], [9.684, 3.799, 0.696], [2.001, 3.696, 2.954], [9.743, 9.036, 9.215], [9.645, 4.903, 6.549], [2.458, 10.587, 3.552], [4.624, 2.599, 9.433], [1.252, 2.251, 5.591], [1.305, 9.245, 6.941], [0.38, 6.588, 1.243], [6.757, 0.11, 8.417], [7.445, 8.876, 2.755], [2.088, 5.938, 5.793], [2.531, 8.718, 9.72], [5.779, 0.847, 3.866], [1.416, 1.378, 0.167], [6.957, 5.539, 4.7], [8.963, 10.401, 5.923], [4.415, 8.197, 5.144], [7.806, 1.03, 0.889], [9.049, 2.491, 4.029], [3.244, 6.977, 2.411], [4.322, 3.5, 6.115]]}}, "run_times": ["melt and quench on the learned potential PET-MAD-S 1.6 (with VASP's single points, to correct its pressure), 6 runs (97 to 100 atoms): 2,766 to 9,257 s each on 16 vCPUs (AMD EPYC).", "r²SCAN+rVV10 relaxation in VASP, 6 runs (97 to 100 atoms): 609 to 2,464 s each on 16 vCPUs (AMD EPYC, Intel Xeon).", "r²SCAN response to a field in VASP, 4 runs (97 to 100 atoms): 1,488 to 2,736 s each on 16 vCPUs (AMD EPYC, Intel Xeon).", "r²SCAN+rVV10 force constants in VASP, 4 runs (97 to 100 atoms): 1,163 to 1,864 s each on 16 vCPUs (AMD EPYC, Intel Xeon).", "r²SCAN+rVV10 elastic constants in VASP, 6 runs (97 to 100 atoms): 1,850 to 2,956 s each on 16 vCPUs (AMD EPYC, Intel Xeon).", "HSE06 levels in VASP, 4 runs (97 to 100 atoms): 243 to 494 s each on 16 vCPUs (AMD EPYC).", "r²SCAN optical spectrum in VASP, 4 runs (97 to 100 atoms): 1,423 to 2,090 s each on 16 vCPUs (AMD EPYC)."]}